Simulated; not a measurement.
{"material": "amorphous SiO₂/largely crystalline HfO₂ with an oxide layer of 75% V and 25% Nb", "family": "dipole layers between amorphous silica and largely crystalline hafnia", "design": {"dopant": "V", "codopant": "Nb", "share": 25}, "added_cations_1e14_per_cm2": {"Nb": 1.81, "V": 5.44}, "method": "Learned potentials made this structure. NEP89 quenched the two films, and PET-MAD relaxed them, and then, with every mass set to 25 u, melted the middle of the stack at 5000 K, held it at 3200 K for 4.5 ps, cooled it to 1400 K in 9 ps and then to 100 K, and relaxed it. r²SCAN at 500 eV (PAW, Γ point, dipole correction) then relaxed it for up to 12 steps, towards 0.12 eV/Å. Atoms tagged 0 stayed where the potentials put them, and those tagged 2 moved as one body. The undoped stacks' and crystalline oxides' values were calculated beforehand in the DFT code, with the same PAW files. A threshold shift is the vacuum step of a blank, which is the same stack with a layer of HfO₂, less this stack's.", "check_against_measurements": "This method missed its check: for six elements, differences between mean shifts were 0.32 V off, where 0.25 was allowed and predicting no change gives 0.44. That supports a large change's direction, and not its size. The other quantities are unchecked. No measured shift was compared for Nb. No measured shift was compared for V.", "limits": "There is no silicon channel, gate metal or fixed charge, and the layer was put at the interface by hand. The potentials have no explicit long-range electrostatics. PET-MAD's energies favour large dipoles more than r²SCAN's do, so it probably exaggerates differences between layers. The slab's free faces can set its gap. The melt's height is fixed by an assumed volume for each oxide, which the added thickness mostly repeats.", "note": "This is one small glass. Its step scatters from glass to glass by 0.6 to 1.2 V, depending on the layer, so only the mean of many is a prediction. A state's shares are as the DFT code divides it among the atoms, and another division would give other shares.", "zero_of_the_shifts": "The blank only adds HfO₂ to HfO₂, which should shift nothing, yet its vacuum step lies 0.26 ± 0.05 V from that of the stack with no layer, for an unknown cause. So the zero of these shifts is unsure by about that much, and those from the blank were mostly more negative than the measured ones.", "threshold_shift_of_all_cells_V": {"mean": -0.271, "standard_error": 0.072, "cells": 125, "mean_from_the_stack_with_no_layer": -0.012}, "r2SCAN": {"vacuum_step_hafnia_less_silica_eV": -1.861, "slab_gap_eV": 2.22, "highest_filled_state_shares": {"Si": 0.03, "O": 0.96, "Hf": 0.01, "Nb": 0.0, "V": 0.0}, "lowest_empty_state_shares": {"Si": 0.0, "O": 0.24, "Hf": 0.03, "Nb": 0.0, "V": 0.73}, "threshold_shift_V": 0.245, "largest_force_left_eV_per_angstrom": 0.096, "dopants": {"Nb": {"effective_coordination_number": 4.74, "oxygen_bond_angstrom": 1.921, "share_of_its_oxygens_on_Si": 0.33, "share_of_its_oxygens_on_Hf": 0.11}, "V": {"effective_coordination_number": 3.91, "oxygen_bond_angstrom": 1.724, "share_of_its_oxygens_on_Si": 0.13, "share_of_its_oxygens_on_Hf": 0.48}}, "Si_O_Si_bridges": 43, "oxygens_on_one_Si": 10, "O_O_bonds": 0}, "structure_from_the_learned_potentials": {"cell_angstrom": [10.5, 10.5, 30.0], "elements": "Si O Si O O O O O O Si O O O O Si Si O Si O Si O O O O Si O Si Si O O Si O O Si Si Si O O O Si O Si O O O Si Si Si Si O O O O O O O O O O O Si Si O O Si O O Si O O O O Hf O O O O O O O O O O O Hf Hf Hf O Hf O O O O O Hf Hf O O Hf O Hf O O O Hf O O O O Hf Hf O O Hf O O O O Hf Hf O O Hf Hf O O Hf O O Hf O O O Hf Hf O O O Hf O Hf O Hf O Nb O Nb O O O V O O O V V O O O O O V V O O O O V O O O O", "tags": "1110101011001010111000011000011000001001101011011110011011100010000111001111212221121112122211122121222212112221222121112112111221111221122122221111111111111111111111111111", "positions_angstrom": [[3.314, 9.158, 13.454], [10.274, 1.067, 10.367], [2.484, 1.311, 13.612], [9.895, 1.526, 6.229], [6.073, 8.107, 15.838], [2.95, 8.216, 5.507], [7.993, 6.598, 16.89], [3.954, 6.67, 8.932], [8.537, 2.978, 10.218], [8.094, 2.86, 13.374], [7.539, 0.433, 5.46], [5.524, 9.154, 5.432], [1.143, 6.861, 11.909], [8.316, 4.594, 7.872], [8.714, 1.442, 10.75], [4.426, 3.384, 8.755], [2.851, 4.319, 12.025], [6.967, 5.28, 8.601], [1.931, 2.425, 10.461], [0.412, 2.685, 6.772], [1.203, 8.597, 7.418], [1.874, 0.763, 8.396], [1.94, 2.366, 6.356], [7.326, 5.323, 10.182], [5.029, 8.093, 11.563], [10.326, 4.081, 6.207], [7.068, 9.426, 5.902], [8.041, 10.284, 8.502], [0.317, 2.795, 8.401], [5.564, 8.344, 10.048], [0.124, 2.057, 14.978], [9.375, 7.399, 7.452], [2.1, 6.208, 7.001], [9.219, 7.242, 5.835], [4.06, 9.236, 6.161], [2.875, 1.327, 7.206], [6.805, 3.246, 14.311], [3.12, 4.274, 8.426], [8.546, 5.795, 5.51], [8.519, 4.472, 10.888], [2.908, 7.74, 14.023], [1.636, 7.568, 6.228], [8.003, 7.328, 14.353], [5.764, 4.244, 8.401], [6.383, 6.756, 8.097], [3.191, 2.941, 11.318], [8.265, 1.59, 6.338], [5.117, 7.723, 8.616], [0.414, 6.571, 10.508], [4.481, 3.009, 10.328], [7.873, 0.163, 10.089], [0.289, 7.352, 5.302], [3.415, 0.221, 6.162], [9.801, 5.423, 10.712], [3.224, 1.538, 15.037], [9.588, 9.929, 8.166], [6.25, 8.512, 12.61], [2.122, 10.242, 13.512], [8.206, 1.575, 12.322], [7.849, 1.303, 7.916], [10.303, 8.498, 8.216], [2.657, 5.803, 8.476], [1.481, 5.906, 9.517], [7.112, 9.356, 7.534], [8.732, 4.411, 6.329], [4.313, 8.902, 7.713], [8.168, 8.371, 5.301], [0.956, 1.709, 9.425], [3.47, 1.814, 12.455], [10.405, 7.94, 9.75], [4.19, 2.051, 7.852], [7.878, 3.098, 5.836], [2.714, 6.12, 12.837], [2.718, 3.424, 19.126], [0.842, 8.451, 20.926], [7.634, 3.82, 17.192], [0.812, 4.247, 24.698], [4.306, 7.043, 17.452], [4.314, 4.247, 24.698], [0.813, 9.496, 24.699], [9.565, 1.838, 22.689], [4.174, 3.245, 21.14], [0.046, 0.622, 15.756], [7.814, 9.495, 24.698], [7.916, 9.986, 19.234], [2.629, 7.344, 20.564], [6.165, 7.258, 20.516], [4.315, 9.495, 24.698], [4.224, 9.946, 19.22], [6.064, 9.813, 22.879], [6.062, 1.84, 22.689], [9.565, 9.812, 22.878], [7.764, 8.519, 20.681], [7.829, 5.938, 20.98], [0.875, 4.716, 19.358], [2.563, 8.345, 24.269], [4.31, 7.055, 24.636], [0.807, 5.953, 21.005], [9.565, 3.096, 24.271], [5.309, 2.496, 16.538], [4.314, 5.68, 23.168], [7.816, 4.246, 24.699], [7.816, 7.054, 24.639], [4.315, 1.806, 24.646], [9.569, 7.332, 20.565], [2.564, 4.565, 22.88], [6.114, 8.571, 18.629], [2.776, 5.759, 19.368], [9.565, 4.56, 22.876], [6.064, 3.095, 24.272], [9.565, 8.345, 24.27], [0.809, 0.679, 21.064], [0.814, 7.054, 24.643], [4.315, 0.433, 23.173], [2.558, 7.091, 22.685], [4.523, 5.838, 21.003], [0.815, 1.805, 24.645], [9.734, 3.495, 18.949], [8.025, 4.706, 19.044], [0.816, 9.856, 19.49], [2.566, 1.843, 22.691], [4.285, 0.712, 20.952], [9.551, 2.142, 20.514], [2.564, 3.097, 24.273], [9.62, 0.704, 19.127], [7.807, 0.755, 20.996], [2.476, 1.982, 20.604], [6.065, 4.563, 22.881], [6.065, 7.088, 22.687], [6.043, 2.043, 20.555], [6.412, 6.096, 18.823], [8.242, 10.011, 17.08], [7.726, 3.23, 20.44], [7.815, 0.43, 23.171], [0.814, 5.682, 23.169], [2.477, 0.652, 19.096], [9.654, 8.723, 19.04], [7.814, 1.804, 24.641], [0.816, 0.433, 23.172], [4.431, 8.42, 20.639], [7.816, 5.68, 23.169], [9.567, 7.088, 22.687], [6.064, 8.346, 24.269], [2.565, 9.817, 22.882], [4.795, 0.811, 15.809], [0.763, 3.085, 16.051], [6.605, 9.071, 14.366], [9.182, 2.548, 14.528], [2.167, 5.171, 14.683], [6.096, 0.631, 19.124], [0.976, 4.804, 15.797], [4.325, 10.264, 17.193], [1.211, 5.364, 17.334], [8.346, 4.195, 12.483], [5.864, 7.197, 17.404], [8.974, 6.835, 15.593], [5.74, 5.242, 16.108], [4.582, 9.757, 14.332], [5.492, 3.712, 19.142], [10.042, 8.245, 15.97], [9.947, 5.419, 15.17], [4.09, 4.384, 19.829], [6.42, 3.764, 16.01], [0.832, 3.209, 20.818], [1.054, 2.06, 13.659], [3.84, 9.153, 11.908], [4.431, 6.644, 11.911], [9.348, 9.841, 15.845], [8.523, 9.772, 14.382], [6.497, 0.386, 15.094], [9.639, 5.958, 19.092], [2.489, 8.69, 19.025]]}, "structure_after_r2SCAN": {"cell_angstrom": [10.5, 10.5, 30.0], "elements": "Si O Si O O O O O O Si O O O O Si Si O Si O Si O O O O Si O Si Si O O Si O O Si Si Si O O O Si O Si O O O Si Si Si Si O O O O O O O O O O O Si Si O O Si O O Si O O O O Hf O O O O O O O O O O O Hf Hf Hf O Hf O O O O O Hf Hf O O Hf O Hf O O O Hf O O O O Hf Hf O O Hf O O O O Hf Hf O O Hf Hf O O Hf O O Hf O O O Hf Hf O O O Hf O Hf O Hf O Nb O Nb O O O V O O O V V O O O O O V V O O O O V O O O O", "tags": "1110101011001010111000011000011000001001101011011110011011100010000111001111212221121112122211122121222212112221222121112112111221111221122122221111111111111111111111111111", "positions_angstrom": [[3.445, 9.143, 13.445], [10.284, 1.08, 10.356], [2.611, 1.29, 13.605], [9.895, 1.526, 6.229], [6.296, 8.075, 15.736], [2.95, 8.216, 5.507], [8.335, 6.718, 16.714], [3.954, 6.67, 8.932], [8.55, 3.007, 10.209], [8.178, 2.896, 13.325], [7.539, 0.433, 5.46], [5.524, 9.154, 5.432], [1.234, 6.862, 11.891], [8.316, 4.594, 7.872], [8.732, 1.464, 10.723], [4.426, 3.384, 8.755], [2.905, 4.309, 11.986], [6.963, 5.283, 8.575], [1.955, 2.408, 10.466], [0.412, 2.685, 6.772], [1.203, 8.597, 7.418], [1.874, 0.763, 8.396], [1.94, 2.366, 6.356], [7.337, 5.363, 10.152], [5.139, 8.09, 11.515], [10.326, 4.081, 6.207], [7.068, 9.426, 5.902], [8.041, 10.284, 8.502], [0.317, 2.795, 8.401], [5.624, 8.345, 9.991], [0.261, 2.175, 14.898], [9.375, 7.399, 7.452], [2.1, 6.208, 7.001], [9.219, 7.242, 5.835], [4.06, 9.236, 6.161], [2.875, 1.327, 7.206], [6.903, 3.183, 14.316], [3.12, 4.274, 8.426], [8.546, 5.795, 5.51], [8.524, 4.511, 10.858], [3.044, 7.718, 14.0], [1.636, 7.568, 6.228], [8.251, 7.428, 14.196], [5.764, 4.244, 8.401], [6.374, 6.744, 8.041], [3.231, 2.916, 11.303], [8.265, 1.59, 6.338], [5.122, 7.711, 8.582], [0.442, 6.585, 10.515], [4.515, 2.991, 10.317], [7.876, 0.18, 10.09], [0.289, 7.352, 5.302], [3.415, 0.221, 6.162], [9.82, 5.449, 10.736], [3.364, 1.519, 15.026], [9.588, 9.929, 8.166], [6.374, 8.512, 12.542], [2.248, 10.223, 13.52], [8.269, 1.601, 12.31], [7.849, 1.303, 7.916], [10.303, 8.498, 8.216], [2.657, 5.803, 8.476], [1.483, 5.904, 9.514], [7.112, 9.356, 7.534], [8.732, 4.411, 6.329], [4.313, 8.902, 7.713], [8.168, 8.371, 5.301], [0.971, 1.715, 9.42], [3.572, 1.79, 12.427], [10.422, 7.947, 9.754], [4.19, 2.051, 7.852], [7.878, 3.098, 5.836], [2.851, 6.126, 12.759], [3.175, 3.232, 18.982], [1.233, 8.265, 20.796], [7.943, 3.715, 17.093], [1.226, 4.045, 24.574], [4.628, 6.942, 17.413], [4.728, 4.045, 24.574], [1.228, 9.294, 24.575], [9.98, 1.636, 22.565], [4.584, 3.05, 21.038], [0.163, 0.762, 15.705], [8.228, 9.293, 24.574], [8.302, 9.807, 19.121], [3.025, 7.161, 20.445], [6.559, 7.089, 20.388], [4.729, 9.294, 24.574], [4.634, 9.757, 19.114], [6.479, 9.611, 22.755], [6.476, 1.638, 22.565], [9.979, 9.61, 22.754], [8.164, 8.324, 20.562], [8.215, 5.737, 20.86], [1.256, 4.551, 19.216], [2.977, 8.143, 24.145], [4.725, 6.854, 24.512], [1.191, 5.766, 20.87], [9.979, 2.894, 24.147], [5.488, 2.499, 16.538], [4.728, 5.479, 23.044], [8.23, 4.044, 24.575], [8.23, 6.852, 24.515], [4.73, 1.604, 24.522], [9.959, 7.153, 20.433], [2.978, 4.363, 22.756], [6.473, 8.426, 18.537], [3.179, 5.553, 19.284], [9.979, 4.358, 22.752], [6.478, 2.893, 24.148], [9.979, 8.143, 24.146], [1.216, 0.493, 20.941], [1.228, 6.852, 24.519], [4.73, 0.232, 23.049], [2.972, 6.889, 22.561], [4.944, 5.633, 20.882], [1.229, 1.603, 24.52], [10.101, 3.321, 18.844], [8.388, 4.515, 18.999], [1.215, 9.67, 19.362], [2.98, 1.641, 22.566], [4.693, 0.513, 20.837], [9.97, 1.948, 20.391], [2.978, 2.895, 24.149], [10.023, 0.525, 19.0], [8.218, 0.553, 20.876], [2.885, 1.797, 20.474], [6.48, 4.361, 22.756], [6.479, 6.887, 22.563], [6.46, 1.858, 20.455], [6.828, 5.967, 18.679], [8.477, 9.95, 16.99], [8.149, 3.027, 20.386], [8.23, 0.229, 23.047], [1.228, 5.48, 23.045], [2.869, 0.473, 18.982], [10.039, 8.546, 18.912], [8.228, 1.602, 24.517], [1.23, 0.231, 23.048], [4.821, 8.224, 20.547], [8.23, 5.478, 23.045], [9.982, 6.886, 22.563], [6.478, 8.144, 24.145], [2.979, 9.615, 22.757], [4.97, 0.81, 15.754], [0.941, 3.191, 15.955], [6.775, 9.083, 14.283], [9.346, 2.714, 14.426], [2.522, 5.142, 14.623], [6.493, 0.483, 19.011], [1.285, 4.884, 15.71], [4.637, 10.185, 17.107], [1.576, 5.388, 17.259], [8.303, 4.248, 12.45], [6.187, 7.051, 17.267], [9.281, 6.948, 15.403], [6.073, 5.257, 16.115], [4.732, 9.755, 14.29], [5.962, 3.565, 19.087], [10.34, 8.368, 15.741], [10.321, 5.558, 15.016], [4.506, 4.192, 19.732], [6.644, 3.714, 16.012], [1.254, 3.026, 20.66], [1.2, 2.074, 13.597], [3.941, 9.126, 11.889], [4.57, 6.626, 11.856], [9.548, 9.919, 15.714], [8.678, 9.869, 14.282], [6.661, 0.402, 15.023], [9.998, 5.778, 18.968], [2.894, 8.508, 18.921]]}, "run_times": ["melt and quench of 2 cells with the learned potential PET-MAD, 64 runs (172 atoms): 3,737 to 7,446 s each on 4 vCPUs (AMD EPYC, Intel Xeon).", "r²SCAN relaxation, 128 runs (172 atoms): 113 to 1,363 s each on 16 vCPUs (AMD EPYC, Intel Xeon).", "HSE06 single point, 4 runs (172 atoms): 660 to 1,230 s each on 16 vCPUs (AMD EPYC, Intel Xeon)."]}